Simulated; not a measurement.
{"material": "amorphous Co₅₅Fe₂₁Zr₁₄B₁₀", "nominal_atomic_percent": {"B": 10.0, "Co": 55.0, "Fe": 21.0, "Zr": 14.0}, "how_its_cells_were_made": "The learned potential PET-OMat-S 1.0 cooled 4 melts of about 100 atoms (starting temperature 3200 to 3500 K) at 89 to 96 K/ps, with its pressure corrected to DFT's, to 45% of their starting temperature, and then to 300 K in a few ps. VASP, in r²SCAN at one k-point, with collinear spin from a ferromagnetic start, then relaxed each glass's atoms and volume at 0 K. So fast a quench leaves more disorder than a real glass has, and the composition may really crystallise or unmix.", "cell": "Number 2 of 4. One cell's values scatter about the glass's.", "atoms_in_the_cell": {"B": 10, "Co": 56, "Fe": 21, "Zr": 14}, "structure": {"method": "A learned potential's quench, relaxed in r²SCAN by VASP.", "cubic_cell_side_angstrom": 10.698, "positions_angstrom": {"B": [[0.62, 4.98, 10.59], [8.22, 8.85, 0.55], [3.79, 7.04, 8.99], [3.86, 9.93, 7.03], [0.34, 1.58, 0.42], [5.72, 3.62, 6.41], [1.21, 10.23, 5.26], [3.34, 2.98, 8.72], [6.16, 6.26, 2.16], [1.12, 8.91, 8.66]], "Co": [[8.23, 10.67, 2.07], [3.77, 2.78, 0.44], [0.73, 3.37, 1.0], [6.08, 0.11, 3.25], [4.17, 1.46, 4.31], [6.97, 4.69, 5.5], [9.27, 4.58, 0.05], [2.02, 7.05, 8.04], [2.07, 1.13, 1.34], [7.05, 2.14, 7.01], [4.06, 0.44, 10.51], [1.08, 5.24, 6.74], [7.89, 2.27, 9.21], [2.47, 4.92, 0.98], [4.1, 0.34, 2.15], [4.22, 4.72, 9.72], [9.13, 4.06, 2.48], [8.65, 3.14, 4.77], [6.29, 8.9, 4.72], [3.33, 0.87, 8.35], [6.78, 7.29, 0.47], [7.53, 8.5, 9.23], [6.75, 4.45, 3.21], [6.44, 4.32, 8.17], [4.39, 4.95, 2.39], [6.28, 1.43, 0.59], [10.45, 10.23, 3.8], [7.43, 9.35, 6.69], [1.95, 4.49, 9.15], [2.51, 5.05, 4.66], [10.08, 9.94, 6.23], [2.36, 7.02, 5.66], [2.01, 0.7, 3.72], [6.2, 9.76, 0.81], [3.32, 9.12, 0.92], [4.97, 8.47, 10.03], [10.49, 3.24, 9.31], [9.37, 7.13, 10.55], [1.84, 1.98, 9.77], [8.26, 6.05, 1.78], [10.03, 9.18, 9.85], [2.86, 2.96, 2.69], [4.38, 7.95, 7.14], [10.33, 10.55, 1.12], [0.01, 5.73, 1.62], [1.92, 9.07, 6.73], [1.05, 4.32, 3.12], [7.6, 2.2, 2.7], [8.74, 10.48, 8.08], [6.33, 2.31, 4.76], [4.34, 2.32, 6.78], [5.72, 6.46, 9.09], [1.56, 9.59, 2.28], [0.14, 3.62, 5.31], [7.59, 6.54, 4.03], [10.13, 0.99, 9.52]], "Fe": [[8.01, 5.9, 9.24], [7.27, 8.44, 2.63], [10.63, 5.66, 8.8], [9.51, 1.79, 7.3], [0.32, 1.37, 5.57], [3.15, 9.2, 8.86], [8.77, 8.42, 4.88], [0.67, 8.31, 4.73], [4.57, 3.83, 4.58], [5.44, 0.16, 5.88], [5.27, 2.56, 2.46], [5.33, 2.51, 9.22], [4.39, 6.49, 0.6], [1.51, 10.28, 10.3], [2.32, 2.83, 5.05], [0.9, 0.21, 7.9], [8.92, 2.23, 0.69], [8.13, 0.07, 10.38], [2.73, 0.71, 6.11], [1.41, 2.8, 7.47], [4.97, 8.19, 2.28]], "Zr": [[4.97, 6.52, 4.49], [10.07, 5.92, 4.49], [9.99, 7.8, 7.53], [1.55, 7.32, 10.5], [9.0, 4.32, 7.27], [5.92, 10.61, 8.58], [2.25, 6.89, 2.78], [6.55, 4.27, 0.46], [10.53, 1.92, 2.97], [3.84, 5.08, 7.19], [8.2, 0.5, 4.91], [9.97, 8.17, 2.23], [6.96, 6.87, 6.83], [3.54, 9.35, 4.46]]}}, "density": {"method": "The volume that VASP's r²SCAN gave after the learned potential's quench.", "known_error": "Against 31 measured amorphous metals it was 3% high on average, and its root-mean-square error in a change was 9%.", "g_per_cm3": 7.95}}